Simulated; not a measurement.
{"formula": "WTe2", "space_group": "Pmn2_1", "property": "the optical frequencies, with the atoms that move in each", "method": {"name": "lattice dynamics at Γ, starting from the crystal as relaxed in revPBE+D3", "program": "our DFT code", "run_in": "revPBE+D3", "as_run": ["Our DFT code calculated the vibrations at Γ by perturbation theory in revPBE+D3, for the relaxed crystal."], "in_general": "The harmonic frequencies at the zone centre of the primitive cell are calculated in the ground state's own method and magnetic order, for a metal or an insulator. They leave out the longitudinal shift, anharmonicity and the rest of the zone, so they can't show that a crystal is stable. Against 15 or more crystals' measurements, r²SCAN's and HSE06's highest frequency was typically 2 or 3% off, more if soft. Our DFT code gives the force constants, or VASP the forces on displaced atoms, from which our own scripts take them. The scripts impose the crystal's symmetry and the acoustic sum rule, and find the modes."}, "notes": ["Our DFT code calculated the vibrations at Γ by perturbation theory in revPBE+D3, for the relaxed crystal."], "caution": "Some of these results are doubtful; see the notes after them.", "structure": {"cell": {"a": 3.471, "b": 6.243, "c": 13.163}, "sites": [["W", "2a", 0, 0.0334, 0], ["W", "2a", 0, 0.6104, 0.4838], ["Te", "2a", 0, 0.216, 0.3828], ["Te", "2a", 0, 0.2928, 0.833], ["Te", "2a", 0, 0.6385, 0.1006], ["Te", "2a", 0, 0.8638, 0.6509]], "relaxed_in": "revPBE+D3", "starting_structure": "a calculated one from the Materials Project"}, "values": {"lowest_optical_vibration_at_Γ_in_cm⁻¹": 18, "highest_vibration_at_Γ_without_the_longitudinal_shift_in_cm⁻¹": 238}, "notes_on_the_results": {"notes": ["Optical vibrations at Γ in cm⁻¹, each with the element that has the largest share of its kinetic energy: 18 (56% Te), 39 (56% Te), 43 (50% Te), 81 (82% Te), 90 (66% Te), 95 (67% Te), 97 (84% Te), 116 (78% Te), 117 (96% Te), 119 (96% Te), 119 (100% Te), 124 (78% Te), 125 (94% Te), 128 (94% Te), 132 (79% Te), 134 (90% Te), 140 (89% Te), 140 (87% Te), 144 (82% Te), 157 (53% W), 158 (53% W), 160 (90% Te), 167 (62% W), 168 (65% W), 173 (87% Te), 183 (62% Te), 184 (65% Te), 212 (74% W), 212 (69% W), 216 (67% W), 218 (60% W), 234 (50% W), 238 (53% Te).", "The lowest frequency is too near zero to tell whether the crystal would distort, since for such a vibration a real one under 20 cm⁻¹ can't be told from an imaginary one.", "Each element's frequency in cm⁻¹, if one of its atoms moved in every primitive cell, all in step, with the other atoms held, as a root mean square over sites and directions: W 160 and Te 138. That leaves out the forces between an atom and its own copies, the nearest 3.5 Å away, so an atom that moved alone could be far faster. The root mean square of all the frequencies at Γ, with the three acoustic ones as zero, is 145 cm⁻¹."], "on_the_method": {"caveats": ["The lowest frequency is too near zero to tell whether the crystal would distort, since for such a vibration a real one under 20 cm⁻¹ can't be told from an imaginary one."]}}, "run_times": {"this_calculation": ["Our DFT code, revPBE+D3 DFPT Γ-point phonons with their ground state (12 atoms, 324 k-points): 6.6 min on 16 vCPUs (AMD EPYC)."]}}